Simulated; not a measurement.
{"formula": "CoSbS", "space_group": "Pbca", "property": "Seebeck coefficient against doping and temperature", "of": {"carriers": "electrons"}, "method": {"name": "Boltzmann equation at a constant relaxation time, on r²SCAN's bands with spin–orbit coupling", "program": "The DFT code and BoltzTraP2 26.3.1", "known_error": "In our tests on 18 doped crystals with gaps under 1 eV in r²SCAN, it missed 76 measured coefficients by 24 μV/K in the median, and nine in ten by under 100. Our checks add no k-points between the lines that a note describes, so a value can occasionally be off by several times what they show, above all where many bands cross near an edge, as in a supercell."}, "notes": ["Each mass is that of one parabolic band with as many electrons and the same conductivity or Seebeck coefficient. Those are of the electrons alone, and count the undoped crystal's own among them.", "The values without an axis are for grains of all orientations side by side.", "While one sign of carrier conducts, the coefficient depends on how the relaxation time changes with energy, and not on its length. The second set of values has scattering in proportion to the density of states, which in doped crystals missed measurements by more, nearly always falling short, and sometimes had the wrong sign.", "Doping only moves the Fermi level in the static crystal's bands, which is crude at 10²¹ per cm³. Phonon drag and polarons are left out, and whether the crystal can be so doped or so heated isn't calculated."], "caution": "Some of these results are doubtful; see the notes after them.", "values": {"net_doping_per_cm3": [1e+18, 1e+19, 1e+20, 1e+21], "seebeck_coefficient_microvolt_per_K": {"300 K": [-611, -413, -219, -96], "600 K": [-344, -516, -331, -166], "900 K": [-76, -216, -378, -210]}, "seebeck_coefficient_with_scattering_by_density_of_states_microvolt_per_K": {"300 K": [-578, -380, -183, -17], "600 K": [-432, -440, -247, -73], "900 K": [-156, -250, -294, -123]}, "seebeck_coefficient_by_axis_microvolt_per_K": {"a": {"300 K": [-604, -406, -214, -100], "600 K": [-445, -517, -329, -165], "900 K": [-174, -292, -379, -205]}, "b": {"300 K": [-609, -411, -217, -87], "600 K": [-390, -510, -323, -158], "900 K": [-50, -196, -372, -206]}, "c": {"300 K": [-629, -430, -233, -101], "600 K": [-152, -523, -346, -176], "900 K": [22, -128, -384, -221]}}, "conductivity_over_relaxation_time_1e18_per_ohm_m_s": {"300 K": [0.015, 0.15, 1.5, 17], "600 K": [0.03, 0.16, 1.6, 16], "900 K": [0.37, 0.4, 1.5, 14]}, "conductivity_over_relaxation_time_by_axis_1e18_per_ohm_m_s": {"a": {"300 K": [0.021, 0.21, 2.2, 23], "600 K": [0.038, 0.22, 2.2, 22], "900 K": [0.42, 0.49, 2.1, 19]}, "b": {"300 K": [0.014, 0.14, 1.5, 16], "600 K": [0.026, 0.15, 1.5, 14], "900 K": [0.33, 0.36, 1.4, 12]}, "c": {"300 K": [0.0092, 0.093, 1.0, 13], "600 K": [0.026, 0.11, 1.1, 12], "900 K": [0.34, 0.35, 1.2, 11]}}, "undoped_seebeck_coefficient_microvolt_per_K": {"300 K": 197, "600 K": -10, "900 K": -58}, "undoped_seebeck_coefficient_with_scattering_by_density_of_states_microvolt_per_K": {"300 K": -285, "600 K": -220, "900 K": -143}, "undoped_seebeck_coefficient_by_axis_microvolt_per_K": {"a": {"300 K": -103, "600 K": -168, "900 K": -158}, "b": {"300 K": -338, "600 K": -75, "900 K": -32}, "c": {"300 K": 737, "600 K": 213, "900 K": 39}}, "undoped_conductivity_over_relaxation_time_1e18_per_ohm_m_s": {"300 K": 1.9e-05, "600 K": 0.026, "900 K": 0.36}, "undoped_conductivity_over_relaxation_time_by_axis_1e18_per_ohm_m_s": {"a": {"300 K": 2.1e-05, "600 K": 0.029, "900 K": 0.42}, "b": {"300 K": 1.2e-05, "600 K": 0.021, "900 K": 0.33}, "c": {"300 K": 2.4e-05, "600 K": 0.027, "900 K": 0.35}}, "undoped_carriers_of_each_sign_per_cm3": {"300 K": 550000000000000.0, "600 K": 8.2e+17, "900 K": 1.3e+19}, "fermi_level_above_the_conduction_band_bottom_eV": {"300 K": [-0.12, -0.06, 0.01, 0.14], "600 K": [-0.27, -0.17, -0.05, 0.11], "900 K": [-0.3, -0.27, -0.14, 0.06]}, "conductivity_mass_in_electron_masses": {"300 K": [1.9, 1.9, 1.8, 1.6], "600 K": [1.8, 1.8, 1.8, 1.8], "900 K": [1.9, 1.9, 1.9, 2.0]}, "seebeck_mass_in_electron_masses": {"300 K": [2.5, 2.5, 2.4, 3.4], "600 K": [3.0, 3.0, 3.0, 3.5], "900 K": [3.3, 3.3, 3.3, 3.5]}, "highest_power_factor_over_relaxation_time_1e10_W_per_m_K2_s": {"300 K": 16, "600 K": 44, "900 K": 63}, "doping_at_that_power_factor_per_cm3": {"300 K": 1e+21, "600 K": 1e+21, "900 K": 1e+21}, "seebeck_coefficient_at_that_power_factor_microvolt_per_K": {"300 K": -96, "600 K": -166, "900 K": -210}, "with_a_coefficient_of_at_least_100_microvolt_per_K": {"highest_power_factor_over_relaxation_time_1e10_W_per_m_K2_s": {"300 K": 15}, "doping_at_that_power_factor_per_cm3": {"300 K": 9e+20}, "seebeck_coefficient_at_that_power_factor_microvolt_per_K": {"300 K": -101}}, "gap_of_these_bands_eV": 0.65}, "structure": {"cell": {"a": 5.822, "b": 5.947, "c": 11.643}, "sites": [["Co", "8c", 0.0138, 0.166, 0.1155], ["Sb", "8c", 0.1195, 0.0499, 0.3201], ["S", "8c", 0.1319, 0.6883, 0.5652]], "relaxed_in": "r²SCAN", "starting_structure": "a measured one from the Crystallography Open Database"}, "ground_state": {"method": "r²SCAN", "program": "dft", "energy_above_hull_meV_per_atom": 0, "magnetic_order": "none"}, "notes_on_the_results": {"notes": ["The undoped crystal's own electrons and holes change the coefficient by 10 μV/K or more up to 10¹⁹ per cm³ at 600 K and up to 10²⁰ at 900 K, and the second set's often at heavier doping and lower temperature too. Those values hang on the gap, and on giving electrons and holes the same relaxation time. r²SCAN usually makes a gap too narrow.", "The bands have a gap of 0.65 eV, against a gap of 0.64 eV without spin–orbit coupling.", "Within 0.3 eV of their bottom, the conduction bands have minima at Γ (one valley), at a point near k = (0.5, 0.4, 0) (2 valleys, 0.12 eV higher), at a point near k = (0.5, 0.42, 0) (2 valleys, 0.14 eV higher), at Γ (one valley, 0.15 eV higher) and further off at other points. Here k is in the reciprocal axes of the conventional cell. Valleys with a barrier of under 15 meV between them count as one. Where two bands cross, the interpolation can make the crossing look like a valley.", "The sums count the calculated bands' states within 1.2 eV of the band edges, with BoltzTraP2's limit on the Fermi function's argument (fd._FD_XMAX) set to 60. For the second set, our script finds the mean squared velocity at each energy in bins of 0.005 meV, on up to eight randomly shifted k-meshes.", "BoltzTraP2 interpolated the bands from 1,062 k-points that symmetry leaves distinct, and misses further points near the edges by about 2 meV. The crystal's lattice planes lie up to 11.6 Å apart, so each k-point near a band edge was put on a line of 16 across the zone, at right angles to those planes. As a check, the sums were repeated with lines of half as many, and with a Fourier series that is smoother from one line to the next, each time with other random shifts. That changes the given tables of Seebeck coefficients and conductivities by 5% or less, with a coefficient's size taken as at least 86 μV/K and at most 500.", "The undoped values hang on the gap, and the coefficient above all on the assumption that electrons and holes have the same relaxation time. At 300 K the two sets disagree even in its sign, so the bands alone don't settle it. At 300 K they hold only for a perfect crystal, since a real one's defects can outnumber so few carriers.", "The highest power factor is sought among the dopings of 10¹⁷ to 10²¹ per cm³ that give the coefficient the carriers' own sign, and leave the Fermi level within 0.5 eV of the gap. At 300, 600 and 900 K it is still rising at one of those limits. At 300 K its coefficient is under 100 μV/K in size, so the carriers' own conduction of heat would leave a poor thermoelectric.", "The remaining notes are on the crystal's structure and ground state.", "Without spin–orbit coupling, a narrow gap in r²SCAN of a compound of Sb, Te, Hg or Tl can be too wide as well as too narrow."]}, "run_times": {"this_property": ["r²SCAN+SOC single point with band energies, 3 runs (24 atoms, 48 k-points): from 46 s (bands at 27 k-points) to 2.2 min (bands at 126 k-points) on 16 vCPUs (AMD EPYC), summing to 5.1 min.", "r²SCAN+SOC single point with band energies, 7 runs (24 atoms, 48 k-points): from 3.0 min to 5.4 min (both of those: bands at 119 k-points) on 16 vCPUs (Intel Xeon), summing to 28 min.", "BoltzTraP2, band interpolation and Boltzmann transport, 3 runs (24 atoms, 25 bands): from 25 s (557 irreducible k-points) to 32 s (1,062 irreducible k-points) on 4 vCPUs (AMD EPYC), summing to 88 s.", "BoltzTraP2, band interpolation and search for valleys (24 atoms, 25 bands, 234 irreducible k-points): 3 s on 4 vCPUs (AMD EPYC).", "Together these used 9.0 vCPU-hours."]}}